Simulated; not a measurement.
{"formula": "RbLi2MnCl6", "space_group": "P1", "property": "refractive index and optical absorption", "method": {"name": "r²SCAN+U+rVV10 by independent particles, moved to HSE06's gap, without excitons, local fields, phonons or spin–orbit coupling", "program": "dft", "known_error": "We have no test on magnets, and in our tests on 54 other crystals with direct gaps over 1.2 eV, it missed the refractive index measured below the gap by 3% on average."}, "notes": ["In a magnet one shift for all transitions is crude, and those within an ion's own shell, which colour many such crystals, are missing.", "The onsets share the error of HSE06's gap. In our tests on 44 magnetic insulators of 3d metals, HSE06 missed the measured gap, mostly an edge of absorption, by 0.7 eV on average, and was usually too wide.", "Coordinates of k are in the reciprocal axes of the conventional cell.", "The remaining notes are on the crystal's structure and ground state.", "In our tests on five chlorides and bromides, the gap in r²SCAN with a U was up to 1.5 eV too narrow.", "r²SCAN+U+rVV10 can choose the wrong magnetic order, or give one to a crystal that really has none."], "caution": "Some of these results are doubtful; see the notes after them.", "values": {"refractive_index_at_long_wavelengths": 1.86, "electronic_permittivity": 3.45, "refractive_index_at_589_nm": 2.31, "refractive_index_at_589_nm_by_polarisation": {"at 54° from b": 2.17, "at 28° from a": 2.38, "at 45° from b": 2.41}, "birefringence_at_long_wavelengths": 0.225, "birefringence_at_589_nm": 0.235, "abbe_number": null, "onset_of_direct_absorption_at_1_per_μm_eV": 2.06, "onset_above_band_gap_eV": 0.17, "onset_of_direct_absorption_at_10_per_μm_eV": 2.14, "direct_absorption_at_589_nm_per_μm": 7.3, "efficiency_of_an_ideal_solar_cell_0.5_μm_thick_by_direct_absorption_percent": 18.2}, "structure": {"cell": {"a": 6.74, "b": 6.794, "c": 6.741, "alpha": 65.19, "beta": 64.68, "gamma": 61.41}, "sites": [["Rb", "1a", 0, 0, 0], ["Li", "1a", 0.2609, 1.1726, 0.3051], ["Li", "1a", 0.3801, 0.4081, 0.713], ["Mn", "1a", 0.7757, 0.7309, 0.7185], ["Cl", "1a", -0.0634, 1.0258, 0.5187], ["Cl", "1a", -0.0177, 0.5485, 0.9874], ["Cl", "1a", 0.1545, 0.4543, 0.4869], ["Cl", "1a", 0.4629, 0.0292, 0.9656], ["Cl", "1a", 0.5646, 0.4887, 0.9219], ["Cl", "1a", 0.5856, 0.8615, 0.4511]], "relaxed_in": "r²SCAN+U+rVV10 (U = 1.7 eV on Mn)", "starting_structure": "a calculated one from the Alexandria database"}, "ground_state": {"method": "r²SCAN+U+rVV10", "program": "dft", "energy_above_hull_meV_per_atom": 79, "magnetic_order": "ferromagnetic"}, "notes_on_the_results": {"notes": ["Every transition is moved up by 1.03 eV, which makes the least direct gap 2.06 eV, as in HSE06. The band gap in HSE06 is 1.90 eV, and without phonons nothing is absorbed between the two.", "The transition across r²SCAN+U+rVV10's least direct gap, at a point near k = (0.36, 0.15, 0.41), is weak: its Kane energy 2|p|²/m is 0.07 eV, as a mean over polarisations. No transition at that point up to 3.0 eV higher has a mean Kane energy of 1 eV. But absorption is strong just above that gap, so the transition across the least direct gap doesn't describe the edge.", "Up to 9 eV, the mean ε₂, smoothed by 0.1 eV, has peaks of 1.2 at 2.2 eV, 2.6 at 2.9 eV, 1.7 at 4.8 eV and 1.8 at 5.9 eV.", "Light of 589 nm lies above the direct gap, so the index there is the real part of a complex one, which we haven't tested and which can change fast with the wavelength. The mean index rises by 0.2386 from 656 to 486 nm, for an Abbe number of 5.5, which doesn't count, since the crystal absorbs at or near those wavelengths.", "Sunlight (AM1.5G) offers 17.0 mA/cm² above the band gap of 1.90 eV, of which a film 500 nm thick on a mirror, with no reflection at its front, absorbs 12.4 by direct transitions. With only the radiative loss of a perfect absorber with that gap, a film's efficiency would be 18.2%.", "The remaining notes are on the crystal's structure and ground state.", "The crystal's relaxation moved far from the starting structure."]}, "run_times": {"this_property": ["HSE06 single point with band energies (10 atoms, 3×3×3 k-mesh, bands at 9 k-points, spin-polarised): 36 s on 16 vCPUs (Intel Xeon).", "r²SCAN+U+rVV10 single point with independent-particle optics (10 atoms, 256 k-points, 87 bands, k·p interpolation between the k-points, spin-polarised): 69 s on 16 vCPUs (Intel Xeon).", "r²SCAN+U+rVV10 single point with independent-particle optics (10 atoms, 256 k-points, 1 k-point for the optics, 21 empty bands, spin-polarised): 2.9 min on 16 vCPUs (Intel Xeon).", "Together these used 74 vCPU-minutes."]}}